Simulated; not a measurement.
{"formula": "Hf2MoZn", "space_group": "P4/mmm", "property": "plasma frequency and Fermi velocity", "method": {"name": "r²SCAN", "program": "The DFT code and BoltzTraP2 26.3.1", "known_error": "In our tests on 28 metals, its plasma frequencies missed the measured ones by 13% in the median and were mostly too high, most of all in the magnets Fe and FeSn, at 1.7 and 2.6 times the measured."}, "notes": ["BoltzTraP2 interpolated the bands from 270 irreducible k-points. The sums over the Fermi surface are at 300 K, without spin–orbit coupling. The plasma frequency is Drude's, unscreened. All electrons are taken to have one mean free path λ, which isn't calculated. Correlations that make electrons heavier are left out."], "caution": "The crystal's structure or ground state is in some doubt; see the notes after the results.", "structure": {"cell": {"a": 4.568, "c": 3.439}, "sites": [["Hf", "2e", 0, 0.5, 0.5], ["Mo", "1a", 0, 0, 0], ["Zn", "1c", 0.5, 0.5, 0]], "relaxed_in": "r²SCAN", "starting_structure": "a calculated one from the Alexandria database"}, "values": {"plasma_frequency_eV": 4.77, "rms_fermi_velocity_1e5_m_per_s": 4.31, "resistivity_times_mean_free_path_1e-16_ohm_m2": 9.86, "lowest_plasma_frequency_eV": 4.1, "highest_plasma_frequency_eV": 5.88, "resistivity_times_mean_free_path_along_best_axis_1e-16_ohm_m2": 6.31, "resistivity_times_mean_free_path_along_worst_axis_1e-16_ohm_m2": 13.7}, "ground_state": {"method": "r²SCAN", "program": "dft", "energy_above_hull_meV_per_atom": 55, "magnetic_order": "none"}, "notes_on_the_results": {"notes": ["The plasma frequency is 4.10 eV in the ab plane and 5.88 along c, with a root mean square of 4.77. On their own k-mesh, these sums have 0.84 states per eV and atom at the Fermi level.", "The resistivity times λ is 13.7 × 10⁻¹⁶ Ω m² in the ab plane and 6.31 along c, with a harmonic mean of 9.86.", "The remaining notes are on the crystal's structure and ground state.", "Another structure of this formula, one from OQMD in space group P4/mmm too but with its atoms arranged differently, lies 49 meV per atom below the crystal."]}, "run_times": {"this_property": ["r²SCAN single point with band energies, 3 runs (4 atoms, 588 k-points): from 9 s (bands at 110 k-points) to 16 s (bands at 270 k-points) on 4 vCPUs (Intel Xeon), summing to 39 s.", "BoltzTraP2, band interpolation and Boltzmann transport, 2 runs (4 atoms, 5 bands): 7 s (110 irreducible k-points) and 7 s (270 irreducible k-points) on 4 vCPUs (AMD EPYC).", "Together these used 3.5 vCPU-minutes."]}}